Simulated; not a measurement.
{"material": "amorphous Pr₀.₉Sr₀.₁O₁.₄₅ on GaN", "family": "amorphous insulators on GaN and silicon carbide", "design": {"channel": "GaN", "host": "Pr", "guest": "Sr", "share": 0.1, "nitrogen": 0}, "what": "one periodic stack of amorphous Pr₀.₉Sr₀.₁O₁.₄₅ and GaN(0001), with two interfaces", "formula": "Ga120Pr36Sr4H18N120O67", "method": "Quenched from the melt with the learned potential PET-MAD, and partly relaxed in r²SCAN (our DFT code) with the channel's inner planes held. The barriers use this stack's line-up, HSE06 edges for the channel, and dielectric-dependent PBE0 edges for the vibrating glass. The channel is two mirrored halves, whose backs are capped with hydrogen and face each other across a gap.", "check_against_measurements": {"summary": "Barriers for holes were compared with 18 photoemission values from three groups, mostly of simple oxides on GaN. A change of insulator within one group's values was 0.63 eV off, against 1.03 eV for predicting no change, but among the metal oxides alone it was hardly better than predicting no change. Barriers for electrons failed the same check (1.6 eV off, no better than no change), and oxynitrides, the interface's own dipole and the other properties are unchecked.", "properties": {"barrier for holes": {"bar": "missed, with an error in a change of 0.63 eV, where 0.5 was allowed and predicting no change gives 1.03", "least_change_taken_as_resolved": "0.65 eV"}}, "failed": {"barrier for electrons": "an error in a change of 1.63 eV, against a bar of 0.50 and 1.60 for predicting no change"}}, "known_limit": "Against 12 measured cases on GaN and SiC, ten of this method's conduction edges were within about 0.8 eV, as often high as low. MgO's was about 3 eV too low, and that of an oxide of Al and Ti 1.5 eV too high. So a change in the barrier for electrons between insulators was no better than predicting none. Where our DFT code holds a lanthanide's 4f shell in the core, it uses pslibrary's PAW files with an added f projector. That projector was set by agreement with VASP, so a repeat in VASP isn't wholly independent.", "caveats": ["The learned potential treated Pr as La. DFT has Pr with its 4f shell in the core, so the edges leave out any 4f levels.", "By our own rule, a cell is partly crystallised if its cations' strongest Bragg peak is over half a perfect crystal's. Glassy ones have 0.15 to 0.4 of it, and some lie between.", "The hybrid's gaps of these glasses can miss those of real films by about 2 eV either way. Silica's is 9.9 eV against a measured 8.9 (Afanas'ev and Stesmans, 2000), and MgO's barriers on GaN are 2.3 eV for holes and 0.1 for electrons, against a measured 1.2 and 2.8 (Supardan and colleagues, 2019)."], "caution": "Some of these results are doubtful; see the notes after them.", "quench_ps": 13.8, "partly_crystallised": false, "strongest_bragg_peak_of_the_cations": 0.296, "barriers_ev": {"electrons": 2.144, "holes": -0.398}, "r2scan_gap_at_one_k_point_ev": 1.502, "largest_force_left_ev_angstrom": 0.078, "structure_from_learned_potential": {"lattice_angstrom": [[9.567, 5.524, 0.0], [-9.567, 5.524, 0.0], [0.0, 0.0, 49.131]], "sites_fractional": [["Ga", 0.0026, 0.5027, 0.5582], ["Ga", 0.1625, 0.8317, 0.5741], ["Ga", 0.0078, 0.0057, 0.5728], ["Ga", 0.1664, 0.3372, 0.5733], ["Ga", 0.3343, 0.6639, 0.5724], ["Ga", 0.3361, 0.165, 0.5646], ["Ga", 0.5014, 0.4991, 0.572], ["Ga", 0.6789, 0.8308, 0.5723], ["Ga", 0.5002, 0.9885, 0.5748], ["Ga", 0.6778, 0.3275, 0.5732], ["Ga", 0.8295, 0.6561, 0.573], ["Ga", 0.8328, 0.1642, 0.5629], ["N", 0.1709, 0.6711, 0.5575], ["N", 0.3344, 0.9949, 0.5597], ["N", 0.1719, 0.1729, 0.5581], ["N", 0.3326, 0.4973, 0.5586], ["N", 0.5059, 0.8281, 0.5593], ["N", 0.5085, 0.331, 0.5597], ["N", 0.6687, 0.6611, 0.5578], ["N", 0.8409, 0.0016, 0.5578], ["N", 0.6615, 0.1569, 0.5579], ["N", 0.8309, 0.4944, 0.5562], ["N", 0.9969, 0.8314, 0.5596], ["N", 0.9996, 0.3318, 0.5558], ["Ga", 0.1722, 0.6721, 0.517], ["Ga", 0.3337, 0.9974, 0.5184], ["Ga", 0.1655, 0.1672, 0.5178], ["Ga", 0.3336, 0.5, 0.5189], ["Ga", 0.5017, 0.8328, 0.5193], ["Ga", 0.5026, 0.3354, 0.5182], ["Ga", 0.6669, 0.6662, 0.5186], ["Ga", 0.8338, 0.9969, 0.5174], ["Ga", 0.6632, 0.1652, 0.5177], ["Ga", 0.8289, 0.5001, 0.5166], ["Ga", 0.9992, 0.8325, 0.5195], ["Ga", 0.0015, 0.3314, 0.5155], ["N", 0.0, 0.5, 0.5052], ["N", 0.1667, 0.8333, 0.5052], ["N", 0.0, 0.0, 0.5052], ["N", 0.1667, 0.3333, 0.5052], ["N", 0.3333, 0.6667, 0.5052], ["N", 0.3333, 0.1667, 0.5052], ["N", 0.5, 0.5, 0.5052], ["N", 0.6667, 0.8333, 0.5052], ["N", 0.5, 0.0, 0.5052], ["N", 0.6667, 0.3333, 0.5052], ["N", 0.8333, 0.6667, 0.5052], ["N", 0.8333, 0.1667, 0.5052], ["Ga", 0.0, 0.5, 0.4654], ["Ga", 0.1667, 0.8333, 0.4654], ["Ga", 0.0, 0.0, 0.4654], ["Ga", 0.1667, 0.3333, 0.4654], ["Ga", 0.3333, 0.6667, 0.4654], ["Ga", 0.3333, 0.1667, 0.4654], ["Ga", 0.5, 0.5, 0.4654], ["Ga", 0.6667, 0.8333, 0.4654], ["Ga", 0.5, 0.0, 0.4654], ["Ga", 0.6667, 0.3333, 0.4654], ["Ga", 0.8333, 0.6667, 0.4654], ["Ga", 0.8333, 0.1667, 0.4654], ["N", 0.1667, 0.6667, 0.4523], ["N", 0.3333, 1.0, 0.4523], ["N", 0.1667, 0.1667, 0.4523], ["N", 0.3333, 0.5, 0.4523], ["N", 0.5, 0.8333, 0.4523], ["N", 0.5, 0.3333, 0.4523], ["N", 0.6667, 0.6667, 0.4523], ["N", 0.8333, 1.0, 0.4523], ["N", 0.6667, 0.1667, 0.4523], ["N", 0.8333, 0.5, 0.4523], ["N", 0.0, 0.8333, 0.4523], ["N", 1.0, 0.3333, 0.4523], ["Ga", 0.1667, 0.6667, 0.4125], ["Ga", 0.3333, 1.0, 0.4125], ["Ga", 0.1667, 0.1667, 0.4125], ["Ga", 0.3333, 0.5, 0.4125], ["Ga", 0.5, 0.8333, 0.4125], ["Ga", 0.5, 0.3333, 0.4125], ["Ga", 0.6667, 0.6667, 0.4125], ["Ga", 0.8333, 1.0, 0.4125], ["Ga", 0.6667, 0.1667, 0.4125], ["Ga", 0.8333, 0.5, 0.4125], ["Ga", 0.0, 0.8333, 0.4125], ["Ga", 1.0, 0.3333, 0.4125], ["N", 0.0, 0.5, 0.3995], ["N", 0.1667, 0.8333, 0.3995], ["N", 0.0, 0.0, 0.3995], ["N", 0.1667, 0.3333, 0.3995], ["N", 0.3333, 0.6667, 0.3995], ["N", 0.3333, 0.1667, 0.3995], ["N", 0.5, 0.5, 0.3995], ["N", 0.6667, 0.8333, 0.3995], ["N", 0.5, 0.0, 0.3995], ["N", 0.6667, 0.3333, 0.3995], ["N", 0.8333, 0.6667, 0.3995], ["N", 0.8333, 0.1667, 0.3995], ["Ga", 0.0, 0.5, 0.3596], ["Ga", 0.1667, 0.8333, 0.3596], ["Ga", 0.0, 0.0, 0.3596], ["Ga", 0.1667, 0.3333, 0.3596], ["Ga", 0.3333, 0.6667, 0.3596], ["Ga", 0.3333, 0.1667, 0.3596], ["Ga", 0.5, 0.5, 0.3596], ["Ga", 0.6667, 0.8333, 0.3596], ["Ga", 0.5, 0.0, 0.3596], ["Ga", 0.6667, 0.3333, 0.3596], ["Ga", 0.8333, 0.6667, 0.3596], ["Ga", 0.8333, 0.1667, 0.3596], ["N", 0.1667, 0.6667, 0.3466], ["N", 0.3333, 1.0, 0.3466], ["N", 0.1667, 0.1667, 0.3466], ["N", 0.3333, 0.5, 0.3466], ["N", 0.5, 0.8333, 0.3466], ["N", 0.5, 0.3333, 0.3466], ["N", 0.6667, 0.6667, 0.3466], ["N", 0.8333, 1.0, 0.3466], ["N", 0.6667, 0.1667, 0.3466], ["N", 0.8333, 0.5, 0.3466], ["N", 0.0, 0.8333, 0.3466], ["N", 1.0, 0.3333, 0.3466], ["H", 0.3333, 1.0, 0.3258], ["H", 0.1667, 0.1667, 0.3258], ["H", 0.3333, 0.5, 0.3258], ["H", 0.5, 0.8333, 0.3258], ["H", 0.6667, 0.6667, 0.3258], ["H", 0.6667, 0.1667, 0.3258], ["H", 0.8333, 0.5, 0.3258], ["H", 0.0, 0.8333, 0.3258], ["H", 1.0, 0.3333, 0.3258], ["Ga", 0.9983, 0.5075, 0.9977], ["Ga", 0.1754, 0.8374, 0.9989], ["Ga", 0.9975, 0.9941, 0.9967], ["Ga", 0.1599, 0.3277, 0.9978], ["Ga", 0.3317, 0.6606, 0.9973], ["Ga", 0.3424, 0.1695, 0.0], ["Ga", 0.5141, 0.4985, 0.0028], ["Ga", 0.6597, 0.8319, 0.9982], ["Ga", 0.5117, 0.0098, 0.9981], ["Ga", 0.6657, 0.3494, 0.0052], ["Ga", 0.8157, 0.6524, 0.0013], ["Ga", 0.8365, 0.1754, 0.0085], ["N", 0.1688, 0.6664, 0.0117], ["N", 0.3415, 0.0034, 0.0127], ["N", 0.1651, 0.1612, 0.0109], ["N", 0.3363, 0.4937, 0.0103], ["N", 0.4961, 0.8339, 0.0116], ["N", 0.4965, 0.3311, 0.017], ["N", 0.6657, 0.6759, 0.0148], ["N", 0.8321, 0.0025, 0.0112], ["N", 0.6697, 0.179, 0.0136], ["N", 0.8385, 0.5033, 0.0153], ["N", 0.9944, 0.8252, 0.0101], ["N", 0.004, 0.343, 0.0132], ["Ga", 0.1675, 0.667, 0.0519], ["Ga", 0.3345, 0.0004, 0.0525], ["Ga", 0.1667, 0.166, 0.0518], ["Ga", 0.3336, 0.4996, 0.0519], ["Ga", 0.4988, 0.8328, 0.0519], ["Ga", 0.4983, 0.3325, 0.0554], ["Ga", 0.6668, 0.6683, 0.054], ["Ga", 0.8333, 0.9973, 0.053], ["Ga", 0.6642, 0.1668, 0.0543], ["Ga", 0.8356, 0.5012, 0.0544], ["Ga", 0.9999, 0.8324, 0.0518], ["Ga", 0.0035, 0.3377, 0.0536], ["N", 0.0, 0.5, 0.0659], ["N", 0.1667, 0.8333, 0.0659], ["N", 0.0, 0.0, 0.0659], ["N", 0.1667, 0.3333, 0.0659], ["N", 0.3333, 0.6667, 0.0659], ["N", 0.3333, 0.1667, 0.0659], ["N", 0.5, 0.5, 0.0659], ["N", 0.6667, 0.8333, 0.0659], ["N", 0.5, 0.0, 0.0659], ["N", 0.6667, 0.3333, 0.0659], ["N", 0.8333, 0.6667, 0.0659], ["N", 0.8333, 0.1667, 0.0659], ["Ga", 0.0, 0.5, 0.1057], ["Ga", 0.1667, 0.8333, 0.1057], ["Ga", 0.0, 0.0, 0.1057], ["Ga", 0.1667, 0.3333, 0.1057], ["Ga", 0.3333, 0.6667, 0.1057], ["Ga", 0.3333, 0.1667, 0.1057], ["Ga", 0.5, 0.5, 0.1057], ["Ga", 0.6667, 0.8333, 0.1057], ["Ga", 0.5, 0.0, 0.1057], ["Ga", 0.6667, 0.3333, 0.1057], ["Ga", 0.8333, 0.6667, 0.1057], ["Ga", 0.8333, 0.1667, 0.1057], ["N", 0.1667, 0.6667, 0.1188], ["N", 0.3333, 1.0, 0.1188], ["N", 0.1667, 0.1667, 0.1188], ["N", 0.3333, 0.5, 0.1188], ["N", 0.5, 0.8333, 0.1188], ["N", 0.5, 0.3333, 0.1188], ["N", 0.6667, 0.6667, 0.1188], ["N", 0.8333, 1.0, 0.1188], ["N", 0.6667, 0.1667, 0.1188], ["N", 0.8333, 0.5, 0.1188], ["N", 0.0, 0.8333, 0.1188], ["N", 1.0, 0.3333, 0.1188], ["Ga", 0.1667, 0.6667, 0.1586], ["Ga", 0.3333, 1.0, 0.1586], ["Ga", 0.1667, 0.1667, 0.1586], ["Ga", 0.3333, 0.5, 0.1586], ["Ga", 0.5, 0.8333, 0.1586], ["Ga", 0.5, 0.3333, 0.1586], ["Ga", 0.6667, 0.6667, 0.1586], ["Ga", 0.8333, 1.0, 0.1586], ["Ga", 0.6667, 0.1667, 0.1586], ["Ga", 0.8333, 0.5, 0.1586], ["Ga", 0.0, 0.8333, 0.1586], ["Ga", 1.0, 0.3333, 0.1586], ["N", 0.0, 0.5, 0.1716], ["N", 0.1667, 0.8333, 0.1716], ["N", 0.0, 0.0, 0.1716], ["N", 0.1667, 0.3333, 0.1716], ["N", 0.3333, 0.6667, 0.1716], ["N", 0.3333, 0.1667, 0.1716], ["N", 0.5, 0.5, 0.1716], ["N", 0.6667, 0.8333, 0.1716], ["N", 0.5, 0.0, 0.1716], ["N", 0.6667, 0.3333, 0.1716], ["N", 0.8333, 0.6667, 0.1716], ["N", 0.8333, 0.1667, 0.1716], ["Ga", 0.0, 0.5, 0.2114], ["Ga", 0.1667, 0.8333, 0.2114], ["Ga", 0.0, 0.0, 0.2114], ["Ga", 0.1667, 0.3333, 0.2114], ["Ga", 0.3333, 0.6667, 0.2114], ["Ga", 0.3333, 0.1667, 0.2114], ["Ga", 0.5, 0.5, 0.2114], ["Ga", 0.6667, 0.8333, 0.2114], ["Ga", 0.5, 0.0, 0.2114], ["Ga", 0.6667, 0.3333, 0.2114], ["Ga", 0.8333, 0.6667, 0.2114], ["Ga", 0.8333, 0.1667, 0.2114], ["N", 0.1667, 0.6667, 0.2245], ["N", 0.3333, 1.0, 0.2245], ["N", 0.1667, 0.1667, 0.2245], ["N", 0.3333, 0.5, 0.2245], ["N", 0.5, 0.8333, 0.2245], ["N", 0.5, 0.3333, 0.2245], ["N", 0.6667, 0.6667, 0.2245], ["N", 0.8333, 1.0, 0.2245], ["N", 0.6667, 0.1667, 0.2245], ["N", 0.8333, 0.5, 0.2245], ["N", 0.0, 0.8333, 0.2245], ["N", 1.0, 0.3333, 0.2245], ["H", 0.3333, 1.0, 0.2452], ["H", 0.1667, 0.1667, 0.2452], ["H", 0.3333, 0.5, 0.2452], ["H", 0.5, 0.8333, 0.2452], ["H", 0.6667, 0.6667, 0.2452], ["H", 0.6667, 0.1667, 0.2452], ["H", 0.8333, 0.5, 0.2452], ["H", 0.0, 0.8333, 0.2452], ["H", 1.0, 0.3333, 0.2452], ["Pr", 0.3314, 0.4532, 0.8707], ["Sr", 0.3751, 0.1337, 0.69], ["O", 0.4441, 0.2706, 0.8001], ["O", 0.0651, 0.6223, 0.6556], ["O", 0.1548, 0.0023, 0.9056], ["Pr", 0.6894, 0.5005, 0.7269], ["O", 0.1455, 0.4864, 0.8806], ["O", 0.3237, 0.6371, 0.9597], ["O", 0.7739, 0.9921, 0.8997], ["Pr", 0.1112, 0.2159, 0.6468], ["O", 0.5822, 0.0441, 0.9626], ["O", 0.979, 0.3151, 0.7349], ["O", 0.6597, 0.3267, 0.7566], ["Sr", 0.9931, 0.0486, 0.874], ["Pr", 0.5899, 0.4003, 0.6395], ["O", 0.3095, 0.6592, 0.6092], ["O", 0.4027, 0.7112, 0.8402], ["O", 0.486, 0.0371, 0.7247], ["O", 0.2632, 0.9299, 0.7811], ["Sr", 0.5071, 0.5991, 0.9373], ["O", 0.6618, 0.5045, 0.9762], ["O", 0.4592, 0.3338, 0.7181], ["O", 0.3565, 0.682, 0.7776], ["Pr", 0.4334, 0.8973, 0.8072], ["O", 0.9184, 0.3475, 0.7954], ["O", 0.9854, 0.9834, 0.9588], ["O", 0.0272, 0.6523, 0.8484], ["O", 0.1491, 0.8234, 0.6111], ["Pr", 0.012, 0.4294, 0.8391], ["Pr", 0.2133, 0.1779, 0.9404], ["Pr", 0.7583, 0.8404, 0.6965], ["Pr", 0.8002, 0.0879, 0.8081], ["O", 0.302, 0.3828, 0.916], ["Pr", 0.6862, 0.3905, 0.8002], ["O", 0.8162, 0.998, 0.7349], ["Pr", 0.802, 0.8078, 0.7707], ["O", 0.6147, 0.0853, 0.783], ["O", 0.5498, 0.1845, 0.6573], ["Pr", 0.4718, 0.5932, 0.8032], ["O", 0.4582, 0.6944, 0.8981], ["Pr", 0.1263, 0.4668, 0.7685], ["O", 0.798, 0.3904, 0.7057], ["Pr", 0.7301, 0.1815, 0.7364], ["O", 0.5667, 0.566, 0.8515], ["O", 0.0445, 0.0369, 0.6091], ["Pr", 0.8037, 0.047, 0.9436], ["O", 0.9847, 0.0094, 0.8001], ["Pr", 0.0229, 0.7842, 0.9326], ["O", 0.2869, 0.9355, 0.8432], ["Pr", 0.3636, 0.1118, 0.8771], ["Pr", 0.3943, 0.4808, 0.6932], ["O", 0.3576, 0.3077, 0.6581], ["O", 0.5638, 0.6712, 0.7214], ["O", 0.1479, 0.3195, 0.6919], ["O", 0.209, 0.8689, 0.9623], ["Pr", 0.6232, 0.8064, 0.8635], ["Pr", 0.9422, 0.8297, 0.6316], ["Pr", 0.396, 0.8592, 0.9371], ["Pr", 0.6863, 0.1108, 0.6426], ["O", 0.2249, 0.4238, 0.8193], ["O", 0.6496, 0.83, 0.8017], ["Pr", 0.7799, 0.5735, 0.8678], ["Pr", 0.9838, 0.4705, 0.6214], ["O", 0.6562, 0.8214, 0.9608], ["O", 0.6368, 0.905, 0.6652], ["Sr", 0.4262, 0.7861, 0.7317], ["O", 0.3504, 0.6421, 0.6682], ["O", 0.1647, 0.7061, 0.9161], ["O", 0.4006, 0.222, 0.9647], ["Pr", 0.1006, 0.8021, 0.7449], ["O", 0.2012, 0.3047, 0.7638], ["O", 0.9119, 0.1933, 0.85], ["O", 0.1955, 0.0353, 0.7293], ["O", 0.961, 0.5157, 0.9613], ["O", 0.0998, 0.2932, 0.9619], ["O", 0.9592, 0.7216, 0.7835], ["Pr", 0.7104, 0.3731, 0.9365], ["O", 0.8448, 0.2737, 0.9217], ["Pr", 0.026, 0.4613, 0.6945], ["O", 0.2358, 0.2067, 0.8563], ["Pr", 0.2619, 0.7438, 0.8721], ["O", 0.1622, 0.6346, 0.7296], ["O", 0.8688, 0.8117, 0.8559], ["Pr", 0.4073, 0.1466, 0.7571], ["O", 0.1097, 0.3437, 0.6075], ["O", 0.6532, 0.5715, 0.7794], ["O", 0.6243, 0.008, 0.8422], ["O", 0.6333, 0.6042, 0.6656], ["Pr", 0.5347, 0.7003, 0.6349], ["Pr", 0.1059, 0.4672, 0.9298], ["O", 0.5023, 0.4966, 0.6088], ["Pr", 0.0679, 0.1599, 0.7281], ["O", 0.7334, 0.8335, 0.6077], ["Pr", 0.7152, 0.1684, 0.8781], ["O", 0.5029, 0.9665, 0.6115], ["O", 0.5903, 0.2867, 0.8966], ["O", 0.9776, 0.9822, 0.6681], ["O", 0.9315, 0.3038, 0.6523], ["O", 0.4392, 0.9642, 0.8951], ["O", 0.7693, 0.3713, 0.8467], ["Pr", 0.2937, 0.7914, 0.6422], ["O", 0.8073, 0.5899, 0.9148], ["Pr", 0.2109, 0.2165, 0.8078], ["Pr", 0.0596, 0.8426, 0.8219], ["O", 0.8349, 0.6113, 0.6088], ["O", 0.8736, 0.7457, 0.7272], ["O", 0.7294, 0.3148, 0.6083]]}, "structure_after_r2scan": {"lattice_angstrom": [[9.567, 5.524, 0.0], [-9.567, 5.524, 0.0], [0.0, 0.0, 49.131]], "sites_fractional": [["Ga", 0.0021, 0.5023, 0.5599], ["Ga", 0.1614, 0.8345, 0.5744], ["Ga", 0.0056, 0.0069, 0.5734], ["Ga", 0.1615, 0.339, 0.5747], ["Ga", 0.3347, 0.6664, 0.5735], ["Ga", 0.3337, 0.1657, 0.5656], ["Ga", 0.4991, 0.4992, 0.5727], ["Ga", 0.6779, 0.8302, 0.5731], ["Ga", 0.501, 0.99, 0.5748], ["Ga", 0.6717, 0.3286, 0.5744], ["Ga", 0.8296, 0.6584, 0.5735], ["Ga", 0.8337, 0.1662, 0.5646], ["N", 0.1697, 0.672, 0.5582], ["N", 0.3345, 0.9968, 0.5595], ["N", 0.1701, 0.1748, 0.5587], ["N", 0.3298, 0.4979, 0.5592], ["N", 0.5061, 0.8288, 0.5592], ["N", 0.5054, 0.3316, 0.5594], ["N", 0.6674, 0.6605, 0.558], ["N", 0.8386, 0.0021, 0.5581], ["N", 0.6629, 0.1605, 0.5586], ["N", 0.8298, 0.4936, 0.5569], ["N", 0.9964, 0.8339, 0.5593], ["N", 0.9988, 0.3323, 0.5553], ["Ga", 0.1716, 0.6718, 0.5178], ["Ga", 0.3337, 0.9979, 0.5189], ["Ga", 0.1655, 0.1679, 0.5185], ["Ga", 0.3329, 0.4999, 0.5196], ["Ga", 0.5017, 0.8326, 0.5197], ["Ga", 0.5022, 0.3353, 0.5187], ["Ga", 0.6668, 0.666, 0.519], ["Ga", 0.8335, 0.9975, 0.5181], ["Ga", 0.6638, 0.1657, 0.5185], ["Ga", 0.8293, 0.4998, 0.5175], ["Ga", 0.999, 0.833, 0.5197], ["Ga", 0.0011, 0.3317, 0.516], ["N", 0.0, 0.5, 0.5052], ["N", 0.1667, 0.8333, 0.5052], ["N", 0.0, 0.0, 0.5052], ["N", 0.1667, 0.3333, 0.5052], ["N", 0.3333, 0.6667, 0.5052], ["N", 0.3333, 0.1667, 0.5052], ["N", 0.5, 0.5, 0.5052], ["N", 0.6667, 0.8333, 0.5052], ["N", 0.5, 0.0, 0.5052], ["N", 0.6667, 0.3333, 0.5052], ["N", 0.8333, 0.6667, 0.5052], ["N", 0.8333, 0.1667, 0.5052], ["Ga", 0.0, 0.5, 0.4654], ["Ga", 0.1667, 0.8333, 0.4654], ["Ga", 0.0, 0.0, 0.4654], ["Ga", 0.1667, 0.3333, 0.4654], ["Ga", 0.3333, 0.6667, 0.4654], ["Ga", 0.3333, 0.1667, 0.4654], ["Ga", 0.5, 0.5, 0.4654], ["Ga", 0.6667, 0.8333, 0.4654], ["Ga", 0.5, 0.0, 0.4654], ["Ga", 0.6667, 0.3333, 0.4654], ["Ga", 0.8333, 0.6667, 0.4654], ["Ga", 0.8333, 0.1667, 0.4654], ["N", 0.1667, 0.6667, 0.4523], ["N", 0.3333, 1.0, 0.4523], ["N", 0.1667, 0.1667, 0.4523], ["N", 0.3333, 0.5, 0.4523], ["N", 0.5, 0.8333, 0.4523], ["N", 0.5, 0.3333, 0.4523], ["N", 0.6667, 0.6667, 0.4523], ["N", 0.8333, 1.0, 0.4523], ["N", 0.6667, 0.1667, 0.4523], ["N", 0.8333, 0.5, 0.4523], ["N", 0.0, 0.8333, 0.4523], ["N", 1.0, 0.3333, 0.4523], ["Ga", 0.1667, 0.6667, 0.4125], ["Ga", 0.3333, 1.0, 0.4125], ["Ga", 0.1667, 0.1667, 0.4125], ["Ga", 0.3333, 0.5, 0.4125], ["Ga", 0.5, 0.8333, 0.4125], ["Ga", 0.5, 0.3333, 0.4125], ["Ga", 0.6667, 0.6667, 0.4125], ["Ga", 0.8333, 1.0, 0.4125], ["Ga", 0.6667, 0.1667, 0.4125], ["Ga", 0.8333, 0.5, 0.4125], ["Ga", 0.0, 0.8333, 0.4125], ["Ga", 1.0, 0.3333, 0.4125], ["N", 0.0, 0.5, 0.3995], ["N", 0.1667, 0.8333, 0.3995], ["N", 0.0, 0.0, 0.3995], ["N", 0.1667, 0.3333, 0.3995], ["N", 0.3333, 0.6667, 0.3995], ["N", 0.3333, 0.1667, 0.3995], ["N", 0.5, 0.5, 0.3995], ["N", 0.6667, 0.8333, 0.3995], ["N", 0.5, 0.0, 0.3995], ["N", 0.6667, 0.3333, 0.3995], ["N", 0.8333, 0.6667, 0.3995], ["N", 0.8333, 0.1667, 0.3995], ["Ga", 0.0, 0.5, 0.3596], ["Ga", 0.1667, 0.8333, 0.3596], ["Ga", 0.0, 0.0, 0.3596], ["Ga", 0.1667, 0.3333, 0.3596], ["Ga", 0.3333, 0.6667, 0.3596], ["Ga", 0.3333, 0.1667, 0.3596], ["Ga", 0.5, 0.5, 0.3596], ["Ga", 0.6667, 0.8333, 0.3596], ["Ga", 0.5, 0.0, 0.3596], ["Ga", 0.6667, 0.3333, 0.3596], ["Ga", 0.8333, 0.6667, 0.3596], ["Ga", 0.8333, 0.1667, 0.3596], ["N", 0.1667, 0.6667, 0.3466], ["N", 0.3333, 1.0, 0.3466], ["N", 0.1667, 0.1667, 0.3466], ["N", 0.3333, 0.5, 0.3466], ["N", 0.5, 0.8333, 0.3466], ["N", 0.5, 0.3333, 0.3466], ["N", 0.6667, 0.6667, 0.3466], ["N", 0.8333, 1.0, 0.3466], ["N", 0.6667, 0.1667, 0.3466], ["N", 0.8333, 0.5, 0.3466], ["N", 0.0, 0.8333, 0.3466], ["N", 1.0, 0.3333, 0.3466], ["H", 0.3333, 1.0, 0.3258], ["H", 0.1667, 0.1667, 0.3258], ["H", 0.3333, 0.5, 0.3258], ["H", 0.5, 0.8333, 0.3258], ["H", 0.6667, 0.6667, 0.3258], ["H", 0.6667, 0.1667, 0.3258], ["H", 0.8333, 0.5, 0.3258], ["H", 0.0, 0.8333, 0.3258], ["H", 1.0, 0.3333, 0.3258], ["Ga", 0.9957, 0.5067, 0.9977], ["Ga", 0.172, 0.8382, 0.998], ["Ga", 0.994, 0.9951, 0.996], ["Ga", 0.1565, 0.328, 0.9976], ["Ga", 0.3292, 0.6611, 0.9966], ["Ga", 0.3388, 0.1711, 0.9995], ["Ga", 0.5107, 0.4943, 0.0017], ["Ga", 0.6568, 0.8295, 0.9975], ["Ga", 0.5086, 0.0079, 0.9976], ["Ga", 0.6662, 0.3514, 0.004], ["Ga", 0.8156, 0.6511, 0.0012], ["Ga", 0.8366, 0.1759, 0.0073], ["N", 0.1671, 0.6678, 0.0116], ["N", 0.3398, 0.0047, 0.0123], ["N", 0.1615, 0.1613, 0.0112], ["N", 0.3346, 0.4938, 0.0102], ["N", 0.4944, 0.8331, 0.0117], ["N", 0.4956, 0.3294, 0.0169], ["N", 0.6631, 0.6724, 0.0143], ["N", 0.8292, 0.0015, 0.0113], ["N", 0.6689, 0.1786, 0.0129], ["N", 0.8376, 0.5035, 0.016], ["N", 0.9922, 0.8267, 0.0101], ["N", 0.0025, 0.3433, 0.0138], ["Ga", 0.1671, 0.6672, 0.0514], ["Ga", 0.3345, 0.0009, 0.0519], ["Ga", 0.1661, 0.1659, 0.0514], ["Ga", 0.3334, 0.4995, 0.0513], ["Ga", 0.4984, 0.8327, 0.0515], ["Ga", 0.4984, 0.3325, 0.0549], ["Ga", 0.6663, 0.6678, 0.0534], ["Ga", 0.8329, 0.9975, 0.0524], ["Ga", 0.6643, 0.1673, 0.0534], ["Ga", 0.8353, 0.501, 0.0543], ["Ga", 0.9994, 0.8324, 0.0513], ["Ga", 0.0029, 0.3375, 0.0534], ["N", 0.0, 0.5, 0.0659], ["N", 0.1667, 0.8333, 0.0659], ["N", 0.0, 0.0, 0.0659], ["N", 0.1667, 0.3333, 0.0659], ["N", 0.3333, 0.6667, 0.0659], ["N", 0.3333, 0.1667, 0.0659], ["N", 0.5, 0.5, 0.0659], ["N", 0.6667, 0.8333, 0.0659], ["N", 0.5, 0.0, 0.0659], ["N", 0.6667, 0.3333, 0.0659], ["N", 0.8333, 0.6667, 0.0659], ["N", 0.8333, 0.1667, 0.0659], ["Ga", 0.0, 0.5, 0.1057], ["Ga", 0.1667, 0.8333, 0.1057], ["Ga", 0.0, 0.0, 0.1057], ["Ga", 0.1667, 0.3333, 0.1057], ["Ga", 0.3333, 0.6667, 0.1057], ["Ga", 0.3333, 0.1667, 0.1057], ["Ga", 0.5, 0.5, 0.1057], ["Ga", 0.6667, 0.8333, 0.1057], ["Ga", 0.5, 0.0, 0.1057], ["Ga", 0.6667, 0.3333, 0.1057], ["Ga", 0.8333, 0.6667, 0.1057], ["Ga", 0.8333, 0.1667, 0.1057], ["N", 0.1667, 0.6667, 0.1188], ["N", 0.3333, 1.0, 0.1188], ["N", 0.1667, 0.1667, 0.1188], ["N", 0.3333, 0.5, 0.1188], ["N", 0.5, 0.8333, 0.1188], ["N", 0.5, 0.3333, 0.1188], ["N", 0.6667, 0.6667, 0.1188], ["N", 0.8333, 1.0, 0.1188], ["N", 0.6667, 0.1667, 0.1188], ["N", 0.8333, 0.5, 0.1188], ["N", 0.0, 0.8333, 0.1188], ["N", 1.0, 0.3333, 0.1188], ["Ga", 0.1667, 0.6667, 0.1586], ["Ga", 0.3333, 1.0, 0.1586], ["Ga", 0.1667, 0.1667, 0.1586], ["Ga", 0.3333, 0.5, 0.1586], ["Ga", 0.5, 0.8333, 0.1586], ["Ga", 0.5, 0.3333, 0.1586], ["Ga", 0.6667, 0.6667, 0.1586], ["Ga", 0.8333, 1.0, 0.1586], ["Ga", 0.6667, 0.1667, 0.1586], ["Ga", 0.8333, 0.5, 0.1586], ["Ga", 0.0, 0.8333, 0.1586], ["Ga", 1.0, 0.3333, 0.1586], ["N", 0.0, 0.5, 0.1716], ["N", 0.1667, 0.8333, 0.1716], ["N", 0.0, 0.0, 0.1716], ["N", 0.1667, 0.3333, 0.1716], ["N", 0.3333, 0.6667, 0.1716], ["N", 0.3333, 0.1667, 0.1716], ["N", 0.5, 0.5, 0.1716], ["N", 0.6667, 0.8333, 0.1716], ["N", 0.5, 0.0, 0.1716], ["N", 0.6667, 0.3333, 0.1716], ["N", 0.8333, 0.6667, 0.1716], ["N", 0.8333, 0.1667, 0.1716], ["Ga", 0.0, 0.5, 0.2114], ["Ga", 0.1667, 0.8333, 0.2114], ["Ga", 0.0, 0.0, 0.2114], ["Ga", 0.1667, 0.3333, 0.2114], ["Ga", 0.3333, 0.6667, 0.2114], ["Ga", 0.3333, 0.1667, 0.2114], ["Ga", 0.5, 0.5, 0.2114], ["Ga", 0.6667, 0.8333, 0.2114], ["Ga", 0.5, 0.0, 0.2114], ["Ga", 0.6667, 0.3333, 0.2114], ["Ga", 0.8333, 0.6667, 0.2114], ["Ga", 0.8333, 0.1667, 0.2114], ["N", 0.1667, 0.6667, 0.2245], ["N", 0.3333, 1.0, 0.2245], ["N", 0.1667, 0.1667, 0.2245], ["N", 0.3333, 0.5, 0.2245], ["N", 0.5, 0.8333, 0.2245], ["N", 0.5, 0.3333, 0.2245], ["N", 0.6667, 0.6667, 0.2245], ["N", 0.8333, 1.0, 0.2245], ["N", 0.6667, 0.1667, 0.2245], ["N", 0.8333, 0.5, 0.2245], ["N", 0.0, 0.8333, 0.2245], ["N", 1.0, 0.3333, 0.2245], ["H", 0.3333, 1.0, 0.2452], ["H", 0.1667, 0.1667, 0.2452], ["H", 0.3333, 0.5, 0.2452], ["H", 0.5, 0.8333, 0.2452], ["H", 0.6667, 0.6667, 0.2452], ["H", 0.6667, 0.1667, 0.2452], ["H", 0.8333, 0.5, 0.2452], ["H", 0.0, 0.8333, 0.2452], ["H", 1.0, 0.3333, 0.2452], ["Pr", 0.3022, 0.4576, 0.8684], ["Sr", 0.3255, 0.1173, 0.6921], ["O", 0.4094, 0.2684, 0.8013], ["O", 0.0527, 0.6322, 0.6563], ["O", 0.1378, 0.0113, 0.9051], ["Pr", 0.6486, 0.4962, 0.7294], ["O", 0.1185, 0.4909, 0.88], ["O", 0.3149, 0.6358, 0.9595], ["O", 0.7429, 0.9866, 0.8992], ["Pr", 0.0781, 0.212, 0.6486], ["O", 0.5723, 0.0364, 0.962], ["O", 0.9446, 0.3139, 0.7357], ["O", 0.6222, 0.321, 0.7583], ["Sr", 0.9677, 0.0548, 0.8733], ["Pr", 0.5449, 0.3773, 0.643], ["O", 0.3189, 0.6676, 0.61], ["O", 0.3732, 0.7021, 0.8407], ["O", 0.4518, 0.0321, 0.7254], ["O", 0.2291, 0.9275, 0.7835], ["Sr", 0.4917, 0.5998, 0.9342], ["O", 0.6635, 0.4962, 0.9765], ["O", 0.4186, 0.3263, 0.7183], ["O", 0.3245, 0.6837, 0.7778], ["Pr", 0.4045, 0.8928, 0.8074], ["O", 0.8872, 0.3448, 0.7959], ["O", 0.9787, 0.9868, 0.9584], ["O", 0.9979, 0.6546, 0.8504], ["O", 0.1502, 0.8379, 0.6109], ["Pr", 0.9773, 0.4301, 0.8399], ["Pr", 0.1999, 0.1864, 0.9394], ["Pr", 0.7402, 0.8388, 0.6992], ["Pr", 0.7704, 0.0908, 0.8093], ["O", 0.272, 0.3883, 0.9153], ["Pr", 0.6504, 0.395, 0.8013], ["O", 0.7943, 0.9953, 0.7357], ["Pr", 0.7761, 0.8101, 0.773], ["O", 0.5828, 0.0761, 0.7827], ["O", 0.4889, 0.1477, 0.6576], ["Pr", 0.4395, 0.593, 0.8026], ["O", 0.4319, 0.7036, 0.899], ["Pr", 0.0925, 0.4637, 0.7696], ["O", 0.7582, 0.3838, 0.7063], ["Pr", 0.6961, 0.181, 0.7383], ["O", 0.5426, 0.5654, 0.8519], ["O", 0.0375, 0.0429, 0.6094], ["Pr", 0.7859, 0.0457, 0.9423], ["O", 0.9533, 0.0114, 0.803], ["Pr", 0.0166, 0.7992, 0.9305], ["O", 0.2616, 0.9367, 0.8437], ["Pr", 0.3415, 0.1167, 0.8758], ["Pr", 0.3661, 0.4784, 0.693], ["O", 0.3182, 0.298, 0.658], ["O", 0.5345, 0.6677, 0.7211], ["O", 0.1179, 0.3241, 0.6923], ["O", 0.2011, 0.8744, 0.9619], ["Pr", 0.6011, 0.807, 0.8618], ["Pr", 0.9441, 0.836, 0.632], ["Pr", 0.3817, 0.855, 0.9349], ["Pr", 0.6601, 0.1107, 0.645], ["O", 0.1914, 0.4256, 0.8197], ["O", 0.6203, 0.8273, 0.8042], ["Pr", 0.7568, 0.576, 0.8682], ["Pr", 0.9576, 0.4716, 0.6234], ["O", 0.6495, 0.8149, 0.9606], ["O", 0.6379, 0.9086, 0.6638], ["Sr", 0.3924, 0.7813, 0.7314], ["O", 0.347, 0.658, 0.6685], ["O", 0.1508, 0.7078, 0.9166], ["O", 0.3874, 0.2398, 0.9649], ["Pr", 0.0669, 0.7983, 0.7477], ["O", 0.1721, 0.3075, 0.7647], ["O", 0.88, 0.1956, 0.8514], ["O", 0.1591, 0.0306, 0.7325], ["O", 0.9494, 0.5064, 0.9622], ["O", 0.0846, 0.2902, 0.9627], ["O", 0.924, 0.7195, 0.7862], ["Pr", 0.7071, 0.3845, 0.9352], ["O", 0.8314, 0.273, 0.9218], ["Pr", 0.9881, 0.457, 0.6968], ["O", 0.2097, 0.2134, 0.8567], ["Pr", 0.2395, 0.7473, 0.8718], ["O", 0.1251, 0.6315, 0.7308], ["O", 0.8413, 0.8156, 0.8569], ["Pr", 0.3744, 0.1403, 0.7589], ["O", 0.0864, 0.3449, 0.6073], ["O", 0.6184, 0.5699, 0.7792], ["O", 0.5927, 0.0048, 0.8426], ["O", 0.5974, 0.583, 0.6673], ["Pr", 0.5306, 0.7013, 0.6362], ["Pr", 0.0946, 0.4695, 0.9285], ["O", 0.4948, 0.4916, 0.6091], ["Pr", 0.0416, 0.1654, 0.7293], ["O", 0.7337, 0.825, 0.6078], ["Pr", 0.684, 0.1642, 0.8786], ["O", 0.5076, 0.9688, 0.6109], ["O", 0.5672, 0.289, 0.8974], ["O", 0.9684, 0.9806, 0.6693], ["O", 0.8987, 0.2991, 0.6536], ["O", 0.4183, 0.9702, 0.8947], ["O", 0.7376, 0.3726, 0.8468], ["Pr", 0.2861, 0.795, 0.6431], ["O", 0.7979, 0.6011, 0.9151], ["Pr", 0.1788, 0.2184, 0.8083], ["Pr", 0.0339, 0.8462, 0.8235], ["O", 0.8486, 0.6183, 0.6085], ["O", 0.8401, 0.7392, 0.7297], ["O", 0.7024, 0.3153, 0.6106]]}, "definitions": "The barrier for holes is the channel's valence edge less the insulator's, and that for electrons is the insulator's conduction edge less the channel's. By our own rule, the glass's valence edge passes over one filled level for every 20 anions, which in oxides usually puts it 0.2 to 0.7 eV under the highest, and with nitrogen can put it further. Its conduction edge passes over up to as many empty levels that are spread over fewer than ten atoms.", "notes_on_the_results": {"caveats": ["Half or more of this design's stacks partly crystallised, so its mean barriers aren't those of a wholly amorphous insulator."]}, "run_times": ["r²SCAN and HSE06 on the channel's crystal in our DFT code (4 atoms): 11 s on 16 vCPUs (Intel Xeon).", "melt, quench and vibrations of the glass with PET-MAD, 6 runs (93 atoms): 1,177 to 1,280 s each on 4 vCPUs (Intel Xeon).", "r²SCAN relaxation of the glass in our DFT code, 6 runs (93 atoms): 318 to 1,012 s each on 16 vCPUs (AMD EPYC, Intel Xeon).", "levels of the glass in our DFT code, once with HSE06 and twice with dielectric-dependent PBE0, 6 runs (93 atoms): 207 to 689 s each on 16 vCPUs (AMD EPYC, Intel Xeon).", "melt and quench of the insulator on the channel with PET-MAD, 10 runs (275 atoms): 645 to 2,006 s each on 16 vCPUs (AMD EPYC, Intel Xeon).", "r²SCAN relaxation of the stack in our DFT code, 10 runs (365 atoms): 609 to 1,443 s each on 16 vCPUs (AMD EPYC, Intel Xeon)."]}